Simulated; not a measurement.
{"step": "SiH3Cl* → SiH2Cl* + H*", "face": "tetragonal MoSi₂(112)", "about": "Part of a network of reactions for the thermal atomic layer deposition of MoSi2 on itself. The slab was cut from the crystal at rev-vdW-DF2's lattice (a = 3.215, c = 7.867 Å), and is 8.3 Å thick, with its lowest 57% of atoms held and Si outermost. In rev-vdW-DF2 it had the lowest surface energy of 19 endings of 9 low-index faces that aren't polar, each in its smallest cell, at chemical potentials midway between those of the film's equilibria with its two neighbouring solids. In rev-vdW-DF2's tests of this slab with Cl, CO and an adatom, a finer k-mesh than the energies' moved an energy of adsorption by up to 0.02 eV (1.8%), a wider cell (where the site was the same) by 0.03 eV (2.3%), and more held layers by 0.09 eV (7.4%), where the percentages are of those energies' mean size. Its outer atoms shift off their symmetric places, in patterns that lie within 0.02 eV a cell of one another. The film is taken to be this form of the crystal, though it may grow in another, or be amorphous.", "method": "Plane-wave PAW DFT in our DFT code. rev-vdW-DF2 made the structures and vibrations, from starts that learned potentials proposed, and r²SCAN+rVV10, optB88-vdW and RPBE are single points on those structures. optB88-vdW is close kin to rev-vdW-DF2, so their agreement shows little, and RPBE has no dispersion, so it binds large fragments too weakly. A star marks what is adsorbed. Each fragment is alone in its cell on a clean face, where a film that grows is crowded and rough. Energies are electronic, with no zero-point energy unless they say so. The slab is Mo24Si60, with its lowest 48 atoms held, in a cell of 1.24 nm² by 25 Å, with a dipole correction. Its k-mesh is 2×2 shifted for structures and 3×3 for energies, which are extrapolated from a Gaussian smearing of 0.2 eV. Each energy had a search for lower electronic states. rev-vdW-DF2's also tested for a magnet, and the other methods have spin only where it found one. Wavenumbers are with the slab held still, so by the reduced mass the stretch of a bond to one of its atoms is too low, by up to about half where that atom is much the lighter. Reactants and products are each at their lowest found, and apart, from runs that aren't among those timed here. For a metal complex that any cycle doses, a whole silane, H2, O2, O3 and N2O, that is only among the forms in which it lands from the gas. Free molecules and solids were relaxed in rev-vdW-DF2 too, in cells and meshes of their own, and each method has one cutoff for them and the slab. Atoms count as bonded within 1.22 times the sum of their covalent radii plus 0.1 Å, and hollows of different stacking aren't told apart.", "search": "The learned potential PET-MAD began 18 scans and 40 guesses with the bonds half made, and refined the lowest, which it also tried at 24 other places. Another learned potential climbed from 32 copies of the lowest tops. DFT tried 4 of the lowest paths, and a lower one may exist. Moves between sites and conformers are taken to be faster than the step. One calculator jumped between all these structures, which is the likely cause of any warning on its trajectory's energy.", "known_errors": ["Against 15 barriers of small molecules on Ru, Rh, Ir and NiAl, derived from measurements (three are those of functionals that match molecular beams, one of them RPBE), the mean absolute error was 0.41 eV (46% of the mean size) in rev-vdW-DF2, 0.50 (55%) in r²SCAN+rVV10, 0.35 (39%) in optB88-vdW and 0.16 (18%) in RPBE. On average rev-vdW-DF2 put the 7 from the gas 0.56 eV (77%) too low, the 5 splittings on the surface 0.29 eV (31%) too low and the 3 recombinations 0.28 eV (22%) too high. In rev-vdW-DF2, 29 differences between them of over 0.2 eV (0.87 on average) were 58% off, and 86% had the right sign. So rev-vdW-DF2 missed our pass mark (0.2 eV and 25%, with differences under 50% off and 85% right in sign). RPBE met it. Trends between faces are barely tested. No measured case had a halogen, a precursor or a large ligand, or was on Mo or a silicide.", "A random 162 steps were searched again on PET-MAD alone, about three times as hard and from another seed. In rev-vdW-DF2 its top was over 0.1 eV lower (about 14% of a typical barrier) in 24, and that much higher in 11. Only 10 of the lower ones were converged saddles that lead to the products, and those were at most 0.5 eV lower.", "As a test of the program alone, VASP made r²SCAN+rVV10 single points on the same structures for 1099 steps of smaller fragments without spin. Its barriers differed from our DFT code's by a mean 0.004 eV (0.6% of their mean size), and by at most 0.03."], "outcome": "The top is a saddle that was converged on DFT's forces, with a negative curvature along its mode. DFT relaxations from its two sides gave the structures before and after it. Those could stop at 0.05 eV/Å, so either may be a shelf and no true minimum.", "top_above_the_reactants_eV": {"rev-vdW-DF2": 0.33, "r²SCAN+rVV10": 0.36, "optB88-vdW": 0.41, "RPBE": 0.34, "range": "0.08 eV, 22% of their mean size (0.08 eV without RPBE)"}, "top_above_the_free_molecule_eV": {"rev-vdW-DF2": -0.01, "r²SCAN+rVV10": 0.01, "optB88-vdW": 0.01, "RPBE": 0.48, "range": "0.49 eV, 384% of their mean size (0.02 eV without RPBE)", "signs": "too near zero to tell"}, "reaction_energy_eV": {"rev-vdW-DF2": -1.08, "r²SCAN+rVV10": -1.24, "optB88-vdW": -1.08, "RPBE": -1.09, "range": "0.16 eV, 14% of their mean size (0.16 eV without RPBE)", "signs": "agree"}, "rates": {"about": "By transition-state theory, at kT/h over the highest in free energy of the top and the two sides, with no tunnelling, diffusion or count of equivalent paths. Where two fragments meet, a constant is per site, and is to be multiplied by both coverages. The adsorbate's atoms vibrate harmonically on a rigid slab, with imaginary modes and those under 50 cm⁻¹ raised to that, which understates the entropy of what is loosely bound.", "°C": [200, 300, 400], "forward": {"rev-vdW-DF2_zero_point_change_to_the_top_eV": -0.07, "rev-vdW-DF2_prefactor_over_the_top_at_300_°C_per_s": "1.9e+11", "log10_rate_constant_per_s": {"rev-vdW-DF2": [8.6, 9.0, 9.4], "r²SCAN+rVV10": [8.3, 8.8, 9.2], "optB88-vdW": [7.7, 8.3, 8.8], "RPBE": [8.5, 8.9, 9.3], "range": [0.9, 0.7, 0.6], "range_without_RPBE": [0.9, 0.7, 0.6]}}, "backward": {"rev-vdW-DF2_zero_point_change_to_the_top_eV": -0.06, "rev-vdW-DF2_prefactor_over_the_top_at_300_°C_per_s": "2.0e+12", "log10_rate_constant_per_s": {"rev-vdW-DF2": [-2.2, 0.4, 2.1], "r²SCAN+rVV10": [-4.2, -1.3, 0.7], "optB88-vdW": [-3.0, -0.3, 1.6], "RPBE": [-2.4, 0.2, 2.0], "range": [2.0, 1.7, 1.4], "range_without_RPBE": [2.0, 1.7, 1.4]}}, "from_the_gas": {"about": "Of an ideal gas that is trapped at every collision, and then either leaves or takes this step, on 15 sites a nm².", "collisions_per_site_and_s_at_10_Pa": [9900.0, 9000.0, 8300.0], "log10_chance_per_collision": {"rev-vdW-DF2": [-3.3, -3.2, -3.2], "r²SCAN+rVV10": [-3.5, -3.4, -3.3], "optB88-vdW": [-3.5, -3.5, -3.4], "RPBE": [-8.5, -7.6, -6.9], "range": [5.2, 4.4, 3.7], "range_without_RPBE": [0.2, 0.3, 0.2]}}}, "in_rev-vdW-DF2": {"apart": {"SiH3Cl*": "no bond to the slab", "H*": "H to 1 Si", "SiH2Cl*": "Si to 1 Si"}, "along_the_path": {"before": {"eV_against_the_top_on_the_structures_mesh": -0.28, "parting_Si1–H4_Å": 1.49, "bonded": "no bond to the slab"}, "top": {"eV_against_the_top_on_the_structures_mesh": 0.0, "parting_Si1–H4_Å": 1.61, "bonded": "Si to 1 Si; H to 1 Si"}, "after": {"eV_against_the_top_on_the_structures_mesh": -0.6, "parting_Si1–H4_Å": 2.98, "bonded": "Si to 2 Si; H to 1 Si"}}, "at_the_top": {"bonds_to_the_slab_Å": {"Si1–Si(s)": [2.77], "H4–Si(s)": [1.81]}, "own_bonds_Å": {"Si1–H2": 1.49, "Si1–H3": 1.53, "Si1–H4": 1.61, "Si1–Cl5": 2.1}, "bader_charge_e": -0.22, "bader_charges_e": {"Si1": 2.36, "H2": -0.62, "H3": -0.61, "H4": -0.61, "Cl5": -0.74}, "work_function_eV": {"clean": 4.58, "with_it": 4.91}, "largest_move_of_a_slab_atom_Å": 0.4, "wavenumbers_cm-1": "90i 26 35 131 168 313 459 636 687 781 793 970 1279 1776 2132", "structure_Å": "Si1 0.00 0.00 2.20; H2 -1.04 -1.03 2.50; H3 1.35 -0.60 1.82; H4 -0.73 1.31 1.60; Cl5 0.49 0.94 4.01; Si(s) -0.45 -0.66 -0.46; Si(s) -1.29 1.99 0.02"}}, "notes": ["SiH3Cl* is taken as it lands from the gas, with no full bond from its Si to the slab. A form with one may be much lower, and may be the one in which it lands on another face.", "In RPBE the reactant lies above the free molecule at this structure, so that method's rates here mean little."], "run_times": ["a search for a fragment's poses with the learned potential PET-MAD (89 atoms): 198 s on 16 vCPUs (AMD EPYC).", "a search for a step's saddles with the learned potential PET-MAD (89 atoms): 973 s on 16 vCPUs (AMD EPYC).", "rev-vdW-DF2 search for a saddle and its ends in our DFT code, with the learned potential PET-MAD choosing the steps, 2 runs (89 atoms): 478 to 832 s each on 16 vCPUs (AMD EPYC).", "rev-vdW-DF2 relaxation of a slab in our DFT code (84 atoms): 23 s on 16 vCPUs (AMD EPYC).", "rev-vdW-DF2 single point on a slab in our DFT code, with a search for lower electronic states, 3 runs (84 to 89 atoms): 16 to 208 s each on 16 vCPUs (AMD EPYC).", "r²SCAN+rVV10 single point on a slab in our DFT code, with a search for lower electronic states, 2 runs (84 to 89 atoms): 92 to 115 s each on 16 vCPUs (AMD EPYC).", "optB88-vdW single point on a slab in our DFT code, with a search for lower electronic states, 2 runs (84 to 89 atoms): 29 to 34 s each on 16 vCPUs (AMD EPYC).", "RPBE single point on a slab in our DFT code, with a search for lower electronic states, 2 runs (84 to 89 atoms): 26 to 41 s each on 16 vCPUs (AMD EPYC).", "searches for saddles and their ends with a learned potential, and not DFT (89 atoms): 23 s on one shared H100.", "rev-vdW-DF2 force constants of an adsorbate by finite differences in our DFT code (89 atoms): 323 s on 16 vCPUs (AMD EPYC)."]}